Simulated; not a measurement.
{"formula": "UO2Cl2·H2O", "space_group": "P2_1/m", "property": "relaxed structure and formation energy", "method": {"name": "r²SCAN+rVV10", "program": "dft", "known_error": "On molecular and organic crystals with hydrogen in our tests, none with a Hubbard U, it put 14 formation energies 0.1 eV per atom below their measured enthalpies, and made volumes 5% too small, on average. Its competing phases and elements may have used any of our builds. Put on one zero, their energies agreed within 0.13 meV per atom in nine of ten, but about one magnetic run in fifty ended in another state."}, "notes": ["The values with spin–orbit coupling rest on a further run, with no atom moved. All the others leave it out. With Pa to Cm we haven't tested the coupling's effect on the formation energy against measurement, and it can differ much between functionals and between programs.", "The hull is built from a list of measured and predicted phases of these elements, in the same method. Most of those were relaxed by a learned potential and then loosely by DFT, which in a few left the potential's cell as it was.", "In our tests the cohesive energies of Th to Cm missed by up to 1 eV per atom.", "The formation energy leaves out zero-point energy, which matters with so much hydrogen.", "A label such as O1 counts that element's sites, in the structure's order.", "Our list of phases has no other structure of this formula, so none was compared.", "Uranium has no stable isotope, so this crystal is radioactive.", "Where empty 5f levels set the gap, that in r²SCAN+rVV10 can be far narrower than a hybrid functional's, and we haven't tested it against measurement.", "With spin–orbit coupling a gap in r²SCAN+rVV10 is usually too narrow, so it needn't be nearer the real one than the gap without."], "values": {"formation_energy_eV_per_atom": -2.05, "energy_above_hull_meV_per_atom": 6, "cohesive_energy_eV_per_atom": 4.78, "band_gap_eV": 2.45, "gap_is_direct": false, "least_direct_gap_eV": 2.48, "density_g_per_cm3": 4.44, "volume_Å3_per_atom": 16.79, "magnetic_order": "none", "formation_energy_with_spin_orbit_eV_per_atom": -2.055, "band_gap_with_spin_orbit_eV": 2.02, "least_direct_gap_with_spin_orbit_eV": 2.02, "dimensions_of_bonding": 1, "is_polar": false, "nearest_neighbours_Å": {"O–H": 0.97, "U–O": 1.75, "H–Cl": 2.43}, "neighbours": {"U": "3 O (2 at 1.75 and 1 at 2.45 Å, the nearest two 180° apart) and 4 Cl (2 at 2.79 and 2 at 2.81 Å) [distorted UO₃Cl₄ pentagonal bipyramid]", "O1": "1 U at 1.75 Å", "O2": "2 H at 0.97 Å (105° apart) and 1 U at 2.45 Å", "O3": "1 U at 1.75 Å", "H": "1 O at 0.97 Å, facing 1 Cl at 2.43 Å (O–H···Cl 148°)", "Cl": "1 H at 2.43 Å (bonded to another atom) and 2 U at 2.79 and 2.81 Å (U–Cl–U 107°)"}, "lowest_mixture_of_other_formulas": [{"formula": "UO2Cl2", "space_group": "Pnma", "share_of_atoms": 0.562, "formation_energy_eV_per_atom": -2.645, "structure_is_from": "the Materials Project"}, {"formula": "(H3O)Cl·3H2O", "space_group": "P2_1", "share_of_atoms": 0.35, "formation_energy_eV_per_atom": -1.045, "structure_is_by_analogy": true}, {"formula": "UO2(OH)2", "space_group": "Cmce", "share_of_atoms": 0.087, "formation_energy_eV_per_atom": -2.317, "structure_is_from": "the Materials Project"}], "energy_above_that_mixture_meV_per_atom": 6}, "measured": ["Measured: formation enthalpy -381.8 kcal/mol for UO2Cl2(H2O) (298 K)."], "structure": {"cell": {"a": 5.359, "b": 8.633, "c": 5.882, "beta": 99.22}, "sites": [["U", "2e", 0.0642, 0.25, 0.0969], ["O", "2e", 0.3237, 0.25, 0.9499], ["O", "2e", 0.338, 0.25, 0.4729], ["O", "2e", 0.8043, 0.25, 0.243], ["H", "4f", 0.4259, 0.1609, 0.5469], ["Cl", "4f", 0.1868, 0.5522, 0.2435]], "relaxed_in": "r²SCAN+rVV10", "before_relaxation": {"source": "a calculated one from the Materials Project", "space_group": "P2_1/m", "cell": {"a": 5.994, "b": 8.691, "c": 6.368, "beta": 103.07}, "sites": [["U", "2e", 0.0809, 0.25, 0.0841], ["O", "2e", 0.3001, 0.25, 0.9359], ["O", "2e", 0.3773, 0.25, 0.4286], ["O", "2e", 0.8642, 0.25, 0.2356], ["H", "4f", 0.4578, 0.1605, 0.5015], ["Cl", "4f", 0.1867, 0.5532, 0.2211]]}}, "notes_on_the_results": {"notes": ["DFT reaches this structure both by itself and after a learned potential has taken the relaxation's first steps. No distortion of lower symmetry was looked for, except any that an order of spins or orbitals brings, so the crystal may be unstable against one.", "Through its 3 O and 4 Cl, U shares edges with 2 U.", "The strongest bonds, judged by their lengths, form chains, and the shortest contact between those is H–Cl at 2.43 Å. Between atoms other than H it is O–O at 2.82 Å.", "The formation energy is relative to α-U, O₂ molecules, H₂ molecules and Cl₂ molecules.", "No moments survive from a start with parallel spins.", "The band gap is indirect, from the zone-boundary point k = (0.5, 0, 0) to Γ. The least direct gap lies at the zone-boundary point k = (0.5, 0, 0). Here k is in the reciprocal axes of the conventional cell."]}, "run_times": {"relaxation_and_ground_state": ["r²SCAN+rVV10 single point, 2 runs (16 atoms): 9 s (24 k-points) and 29 s (32 k-points, spin-polarised) on 4 vCPUs (Intel Xeon).", "r²SCAN+rVV10 single point (16 atoms, 36 k-points, spin-polarised): 16 s on 16 vCPUs (Intel Xeon).", "r²SCAN+rVV10 relaxation, 5 runs (16 atoms): from 26 s (40 k-points, 2 steps) to 2.4 min (32 k-points, 19 steps) on 16 vCPUs (Intel Xeon), summing to 5.2 min.", "r²SCAN+rVV10 single point with band energies, 2 runs (16 atoms, 40 k-points): 9 s (bands at 37 k-points) and 14 s (bands at 101 k-points) on 16 vCPUs (Intel Xeon).", "r²SCAN+rVV10+SOC single point with band energies, 2 runs (16 atoms, 24 k-points): 15 s (bands at 14 k-points) and 16 s (with a search for the band edges over many further k-points) on 16 vCPUs (Intel Xeon).", "Together these used 1.7 vCPU-hours."]}}